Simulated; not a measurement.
{"formula": "C3H12N12O2", "space_group": "P-1", "property": "spin–orbit splittings at the band edges", "method": {"name": "r²SCAN with spin–orbit coupling", "program": "dft", "known_error": "In our tests on 11 semiconductors with no atom heavier than tellurium, r²SCAN's split-off energies were typically 5% under the measured ones (in Carrier and Wei, arXiv:cond-mat/0403409), while its gaps are usually too narrow, and its spin splittings have had only one test against measurement (Sakano et al., arXiv:1205.3005)."}, "notes": ["The bands, and so the gap, were made self-consistent with spin–orbit coupling, with no atom moved.", "The crystal has an inversion, which with time reversal keeps every level twofold, so no band's spins are split.", "Coordinates of k are in the reciprocal axes of the conventional cell.", "The remaining notes are on the crystal's structure and ground state.", "In a crystal of molecules, the gap in r²SCAN+rVV10 was typically 35 to 45% narrower than by G₀W₀ in our tests."], "structure": {"cell": {"a": 6.644, "b": 7.54, "c": 10.806, "alpha": 97.2, "beta": 104.71, "gamma": 104.07}, "sites": [["C", "2i", 0.0769, 0.2899, 0.4981], ["C", "2i", 0.2403, 0.1983, 0.9909], ["C", "2i", 0.2783, 0.6709, 0.0456], ["H", "2i", 0.0062, 0.2605, 0.2225], ["H", "2i", 0.1009, 0.3838, 0.6853], ["H", "2i", 0.102, 0.1342, 1.0229], ["H", "2i", 0.1709, 0.1237, 0.2487], ["H", "2i", 0.1876, 0.9217, 0.6125], ["H", "2i", 0.266, 0.9474, 0.4066], ["H", "2i", 0.2211, 0.1278, 0.8926], ["H", "2i", 0.3226, 0.3901, 0.4238], ["H", "2i", 0.3716, 0.7941, 0.473], ["H", "2i", 0.3893, 0.1944, 0.0596], ["H", "2i", 0.3921, 0.6525, 0.6796], ["H", "2i", 0.4716, 0.4697, 0.7158], ["O", "2i", 0.4229, 0.1678, 0.7249], ["O", "2i", 0.4508, 0.0727, 0.2778], ["N", "2i", 0.0649, 0.1787, 0.2828], ["N", "2i", 0.119, 0.8291, 0.5258], ["N", "2i", 0.158, 0.4444, 0.881], ["N", "2i", 0.1647, 0.4127, 0.6111], ["N", "2i", 0.1818, 0.2871, 0.4079], ["N", "2i", 0.1765, 0.622, 0.9148], ["N", "2i", 0.2291, 0.8206, 0.4318], ["N", "2i", 0.246, 0.3905, 0.9873], ["N", "2i", 0.3024, 0.8481, 0.1062], ["N", "2i", 0.3239, 0.5248, 0.0935], ["N", "2i", 0.3835, 0.5189, 0.6428], ["N", "2i", 0.4455, 0.9132, 0.2206]], "relaxed_in": "r²SCAN+rVV10", "starting_structure": "a measured one from the Crystallography Open Database"}, "values": {"r²SCAN_gap_without_the_coupling_eV": 3.51, "r²SCAN_gap_with_the_coupling_eV": 3.51, "valence_top_at": "near k = (0.21, 0.04, −0.17)", "conduction_bottom_at": "near k = (−0.5, 0.5, 0.17)", "valence_spin_splitting_meV": 0, "valence_spin_splitting_coefficient_α_eV_Å": 0, "conduction_spin_splitting_meV": 0, "conduction_spin_splitting_coefficient_α_eV_Å": 0}, "ground_state": {"method": "r²SCAN+rVV10", "program": "dft", "energy_above_hull_meV_per_atom": 370, "magnetic_order": "none"}, "notes_on_the_results": {"notes": ["Without the coupling, neither edge is a threefold level that lies clear of the other bands, so no split-off energy is given.", "The remaining notes are on the crystal's structure and ground state.", "Its volume ends 5% smaller than in the measured structure from which it began. The calculation leaves out thermal and zero-point expansion."]}, "run_times": {"this_property": ["r²SCAN single point, 2 runs (58 atoms): 17 s (24 k-points) and 29 s (90 k-points) on 16 vCPUs (Intel Xeon).", "r²SCAN single point with band energies, 3 runs (58 atoms, 24 k-points): from 18 s (bands at 15 k-points) to 35 s (bands at 75 k-points) on 16 vCPUs (Intel Xeon), summing to 79 s.", "r²SCAN+SOC single point with band energies (58 atoms, 24 k-points, with a search for the band edges over many further k-points): 23 s on 16 vCPUs (AMD EPYC).", "Together these used 39 vCPU-minutes."]}}